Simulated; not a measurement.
{"material": "amorphous B₄₄Si₃₉Ge₁₇ oxide", "nominal_atomic_percent": {"B": 15.83, "Ge": 6.12, "O": 64.03, "Si": 14.03}, "how_its_cells_were_made": "The learned potential PET-MAD-S 1.6 cooled 6 melts of about 100 atoms (starting temperature 3900 to 4500 K) at 110 to 120 K/ps, with its pressure corrected to DFT's, to 45% of their starting temperature, and then to 300 K in a few ps. VASP, in r²SCAN+rVV10 without spin, then relaxed each glass's atoms and volume at 0 K. Springs kept the hot anions from pairing. So fast a quench leaves more disorder than a real glass has, and the composition may really crystallise or unmix.", "cell": "Number 1 of 6. One cell's values scatter about the glass's.", "atoms_in_the_cell": {"B": 16, "Ge": 6, "O": 64, "Si": 14}, "structure": {"method": "A learned potential's quench, last relaxed in r²SCAN+rVV10 by our DFT code.", "cubic_cell_side_angstrom": 11.374, "positions_angstrom": {"B": [[3.01, 1.77, 5.98], [7.34, 2.87, 2.18], [8.99, 9.51, 5.5], [5.73, 7.37, 6.48], [9.72, 2.89, 5.06], [7.4, 1.33, 8.54], [0.17, 9.66, 5.53], [1.97, 11.36, 4.86], [9.4, 2.57, 0.96], [7.08, 9.61, 3.78], [1.4, 5.62, 4.85], [2.56, 7.68, 8.78], [4.63, 9.52, 6.47], [9.7, 1.1, 9.15], [10.79, 0.41, 1.22], [7.62, 1.71, 4.43]], "Ge": [[4.92, 7.5, 3.9], [0.26, 6.3, 2.56], [8.98, 7.1, 9.9], [9.63, 10.1, 10.79], [2.83, 1.35, 10.87], [2.22, 7.92, 6.2]], "O": [[9.53, 11.14, 9.41], [10.91, 2.67, 5.69], [10.24, 10.03, 5.44], [1.09, 5.16, 3.59], [2.37, 0.54, 6.04], [3.58, 8.49, 3.38], [7.03, 5.99, 1.12], [6.47, 1.16, 4.9], [6.35, 8.5, 4.13], [6.19, 8.5, 1.02], [0.59, 8.6, 6.26], [2.5, 0.49, 3.7], [1.06, 10.37, 4.76], [6.85, 6.69, 6.84], [5.44, 8.58, 7.08], [8.71, 1.72, 8.43], [1.83, 2.61, 10.28], [4.82, 10.75, 9.32], [2.36, 11.21, 10.11], [6.54, 1.33, 7.49], [2.75, 7.37, 1.22], [8.18, 10.04, 0.35], [2.57, 7.02, 9.97], [0.88, 3.15, 7.86], [6.84, 10.35, 2.66], [4.33, 1.89, 6.24], [7.72, 1.95, 3.09], [3.79, 9.09, 11.02], [6.96, 0.96, 9.78], [3.39, 9.22, 5.98], [8.7, 1.98, 5.23], [10.35, 3.52, 0.77], [8.61, 8.63, 6.46], [7.3, 7.4, 10.25], [2.18, 6.73, 4.93], [2.38, 6.97, 7.65], [5.11, 6.12, 2.87], [10.89, 10.62, 0.5], [4.51, 1.69, 10.51], [9.18, 6.19, 5.68], [9.99, 8.49, 10.24], [9.53, 4.0, 4.28], [6.32, 3.76, 2.41], [0.89, 5.0, 5.95], [0.04, 4.41, 9.97], [5.79, 11.11, 0.39], [9.71, 1.24, 1.02], [0.31, 5.77, 0.91], [5.15, 10.76, 6.27], [7.55, 5.67, 3.7], [4.86, 6.86, 5.53], [0.38, 0.69, 2.14], [9.12, 6.69, 8.23], [8.09, 2.98, 1.04], [8.13, 10.0, 4.55], [2.77, 1.13, 1.21], [2.26, 2.87, 5.69], [2.77, 9.05, 8.67], [0.87, 7.92, 2.82], [2.12, 9.99, 1.85], [9.98, 6.36, 3.13], [9.43, 5.77, 10.91], [10.81, 1.78, 9.57], [4.89, 6.67, 11.11]], "Si": [[6.5, 5.36, 2.51], [10.71, 4.89, 11.34], [1.93, 0.18, 2.22], [5.55, 0.45, 10.34], [0.53, 2.97, 9.41], [9.08, 5.55, 4.2], [2.33, 8.47, 2.34], [8.43, 7.07, 6.81], [3.51, 7.51, 11.19], [3.42, 10.04, 9.77], [6.38, 7.13, 0.18], [6.76, 10.02, 1.09], [5.62, 0.91, 6.25], [0.85, 3.41, 6.28]]}}, "density": {"method": "The volume that VASP's r²SCAN+rVV10 gave after the learned potential's quench.", "known_error": "It was 4% from the measured density (root mean square) in 45 oxide glasses and dense films.", "g_per_cm3": 2.29}, "thermal_conductivity": {"method": "Calculated by the harmonic theory of Allen and Feldman, in r²SCAN+rVV10 without spin, by our plane-wave PAW DFT code. That relaxed the cell's atoms again at its volume, to 0.003 eV/Å, and found its force constants by perturbation theory, at 500 eV and Γ. They were interpolated to 4×4×4 wavevectors, with the long-ranged forces of the Born charges. A mode's diffusivity sums its couplings to the others by the heat flux, and we gave that sum's delta function a Gaussian's standard deviation of 1.7 meV, which is four spacings of the lower half of the modes. The modes have Bose–Einstein statistics, and the structure is frozen at every temperature. Anharmonicity, the long free paths of sound waves, any electrons' heat and a film's interfaces are left out.", "known_error": "It usually reads low, and it failed its check on films. For about 55 bulk oxide glasses at room temperature, it gave a median 0.8 of the measured value, and 0.65 to 1.1 for eight in ten. About a quarter of those were measured as diffusivities, which we multiplied by our own heat capacities. For 19 oxide and nitride films the median was 0.8 too, but that range was 0.5 to 1.6, and it predicted the changes between one laboratory's films no better than assuming none. In–Zn and In–Ga–Zn oxides read 0.45 to 0.75, and no oxide of Hf or Zr could be checked. Other temperatures are nearly unchecked, and the cold values can be much lower still, as Si₃N₄'s was at 100 K.", "at_300_k_w_per_m_k": 0.58, "along_x_y_and_z_at_300_k_w_per_m_k": [0.651, 0.466, 0.622], "by_temperature_w_per_m_k": {"100 K": 0.324, "150 K": 0.424, "200 K": 0.491, "250 K": 0.541, "300 K": 0.58, "400 K": 0.638, "500 K": 0.679, "600 K": 0.709}}, "dielectric_response": {"method": "Perturbation theory in r²SCAN+rVV10 by our DFT code, on a shifted 2×2×2 mesh, with the ions' part from the harmonic modes at Γ. One soft mode can dominate that part in a cell.", "known_error": "These weren't themselves checked against measurements. In 356 oxide cells both constants were a median 2% above those of a method in VASP, whose static constant erred by about 25% against measured oxides. That one was 1.6 to 1.8 times too high for five of nine films with much La or Zr, and only 0.4 to 0.6 of the four highest measured constants, those of Nb₂O₅, SrTa₂O₆, LaLuO₃ and a bismuth borate.", "electronic_dielectric_constant": 2.17, "static_dielectric_constant": 3.73, "mean_born_charges_e": {"B": 2.23, "Ge": 3.19, "O": -1.57, "Si": 3.25}}, "run_times": ["r²SCAN+rVV10 relaxation, perturbation theory with a field and Allen–Feldman sums in our DFT code (100 atoms): 458 s on 16 vCPUs (AMD EPYC)."]}